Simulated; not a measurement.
{"guest": "Ir", "face": "tetragonal WSi₂(112)", "about": "Ir in place of W, from the face inwards. That bears on whether it gathers at the face of a growing film of WSi2, or is buried in it. The face was cut from the crystal with a = 3.23, c = 7.86 Å, with Si outermost. Its outer atoms shift off their symmetric places, in patterns that lie within 0.02 eV a cell of one another.", "method": "Plane-wave PAW DFT in VASP 6.6.1, with its usual datasets at 450 eV. rev-vdW-DF2 made the structures, from the proposals of the learned potential PET-MAD. RPBE, BEEF-vdW and r²SCAN+rVV10 are single points on those, with all lengths scaled to each one's own lattice. The face is an ideal one, in a small cell with no other defect, and energies are electronic unless they say otherwise. The slab is W20Si48, 10.4 Å thick with its lowest 20 atoms held, in a cell of 0.83 nm² by 24 Å. Its k-mesh is 3×2 shifted for structures and 4×4 shifted for energies, which are extrapolated from a Gaussian smearing of 0.2 eV, and have a dipole correction. The slab's runs have no spin, and each state was tested for a magnet from one start in rev-vdW-DF2. Against rev-vdW-DF2's, lengths are +0.5% in RPBE, +0.0% in BEEF-vdW, -0.6% in r²SCAN+rVV10. The guest is counted from solid Ir, and the atom that it replaces from solid W, which needn't be in equilibrium with this compound.", "search": "One W atom was replaced in each of 3 of its planes. At each site, PET-MAD relaxed 32 starts up to 1.5 Å off the site, and DFT the lowest one or two that stayed within 2.4 Å of it and left the other atoms on theirs. Any structure in which whole planes of the film had slid was set aside, even if lower, since these values are for the unfaulted film. The guest may be lower between the atoms, on top of the face, or where a neighbour has filled the site, none of which is sought here, and nor is any barrier.", "known_errors": ["Our check against measurements, mostly quoted ones, had only lone atoms in pure metals, with no halogen and only two on a lattice site. It added the interstitials' zero-point energies. For the deepest H's energy against the enthalpy of solution in the bulk, in 14 cases (H), rev-vdW-DF2 was off by a mean 0.11 eV (24% of their mean size), and by 21% in the changes between them, which met our mark. The first figure is 42% in RPBE, 52% in BEEF-vdW and 23% in r²SCAN+rVV10. For the face's state against the deepest, beside the enthalpy of segregation, in 15 cases (C, S, Si and H), rev-vdW-DF2 was off by a mean 0.29 eV (23% of their mean size), and by 56% in the changes between them, which missed our mark. The first figure is 25% in RPBE, 25% in BEEF-vdW and 30% in r²SCAN+rVV10. Those on a lattice site were off by 0.70 eV (50%) and 0.75 eV (79%), against measurements that we had marked beforehand as weak.", "In random samples, the differences between a case's states and tops moved by a mean 0.01 eV (1% of their mean size) and at most 0.10 eV, in 174 cases, with two more k-points each way in rev-vdW-DF2. Lone atoms' formation energies then moved by a mean 0.01 eV (1% of their mean size) and at most 0.14 eV, in 171 cases. The Bader charges' grid wasn't tested.", "Our DFT code, a second code with its own datasets, differed on the energies between states and tops by a mean 0.02 eV (1% of their mean size) and at most 0.14 eV, in 122 cases, and in r²SCAN+rVV10 by a mean 0.02 eV (1% of their mean size) and at most 0.15 eV, in 122 cases. It didn't repeat the formation energies.", "On lattice sites, a larger slab moved those differences in rev-vdW-DF2 by a mean 0.11 eV (13% of their mean size) and at most 0.53 eV, in 18 cases, and the formation energies by a mean 0.09 eV (5% of their mean size) and at most 0.59 eV, in 20 cases.", "Between the atoms, a larger slab moved those differences in rev-vdW-DF2 by a mean 0.08 eV (4% of their mean size) and at most 0.37 eV, in 9 cases, and the formation energies by a mean 0.05 eV (4% of their mean size) and at most 0.20 eV, in 9 cases.", "With three times the starts, on the same potential, 1 of 119 states and 1 of 15 tops were new or over 0.05 eV lower."], "sites": [{"site_under_the_outermost_atoms_Å": 1.2, "the_guest_lies": "in the site", "formation_energy_eV": {"rev-vdW-DF2": -0.61, "RPBE": -0.6, "BEEF-vdW": -0.6, "r²SCAN+rVV10": -0.6, "range": "0.01 eV, 2% of their mean size", "signs": "agree"}, "energy_over_that_at_5.1_Å_eV": {"rev-vdW-DF2": -0.7, "RPBE": -0.68, "BEEF-vdW": -0.7, "r²SCAN+rVV10": -0.7, "range": "0.02 eV, 3% of their mean size", "signs": "agree"}, "in_rev-vdW-DF2": {"move_off_the_site_Å": 0.2, "height_over_the_clean_face's_outermost_atoms_Å": -1.41, "nearest_neighbours_Å": {"Si": [2.46, 2.52, 2.57, 2.58, 2.58, 2.63, 2.64, 2.67, 2.85]}, "bader_charge_e": -1.38, "largest_move_of_a_film_atom_Å": 0.24, "it_and_its_neighbours_Å": "Ir 0.00 0.00 -1.41; Si 0.00 -0.03 -3.87; Si 0.00 2.28 -2.48; Si 0.00 -2.32 -2.50; Si 2.30 1.14 -1.65; Si -2.30 1.14 -1.65; Si 2.19 -1.14 -0.49; Si -2.20 -1.14 -0.49; Si -0.02 2.10 0.23; Si 0.01 -2.37 0.17"}}, {"site_under_the_outermost_atoms_Å": 3.1, "the_guest_lies": "in the site", "formation_energy_eV": {"rev-vdW-DF2": -0.17, "RPBE": -0.2, "BEEF-vdW": -0.16, "r²SCAN+rVV10": -0.18, "range": "0.04 eV, 23% of their mean size", "signs": "agree"}, "energy_over_that_at_5.1_Å_eV": {"rev-vdW-DF2": -0.26, "RPBE": -0.27, "BEEF-vdW": -0.27, "r²SCAN+rVV10": -0.28, "range": "0.02 eV, 7% of their mean size", "signs": "agree"}, "in_rev-vdW-DF2": {"move_off_the_site_Å": 0.08, "height_over_the_clean_face's_outermost_atoms_Å": -3.22, "nearest_neighbours_Å": {"Si": [2.56, 2.58, 2.59, 2.61, 2.65, 2.65, 2.69, 2.69, 2.89, 2.99]}, "bader_charge_e": -1.18, "largest_move_of_a_film_atom_Å": 0.18, "it_and_its_neighbours_Å": "Ir 0.00 0.00 -3.22; Si 0.00 -2.27 -4.42; Si 0.00 0.01 -0.64; Si 0.00 0.01 -5.81; Si 0.00 2.32 -4.42; Si 2.31 1.16 -3.79; Si -2.31 1.16 -3.79; Si 2.31 -1.16 -2.50; Si -2.32 -1.16 -2.50; Si 0.00 -2.29 -1.47; Si 0.00 2.43 -1.47"}}, {"site_under_the_outermost_atoms_Å": 5.1, "the_guest_lies": "in the site", "formation_energy_eV": {"rev-vdW-DF2": 0.1, "RPBE": 0.08, "BEEF-vdW": 0.11, "r²SCAN+rVV10": 0.1, "range": "0.03 eV, of values near zero", "signs": "agree"}, "in_rev-vdW-DF2": {"move_off_the_site_Å": 0.02, "height_over_the_clean_face's_outermost_atoms_Å": -5.1, "nearest_neighbours_Å": {"Si": [2.63, 2.66, 2.67, 2.67, 2.67, 2.68, 2.68, 2.69, 2.69, 2.69], "W": [3.16, 3.16, 3.17, 3.17]}, "bader_charge_e": -1.12, "largest_move_of_a_film_atom_Å": 0.14, "it_and_its_neighbours_Å": "Ir 0.00 0.00 -5.10; Si 0.00 -0.01 -7.73; Si 0.00 2.29 -3.74; Si -2.32 1.13 -5.77; Si 2.32 1.13 -5.77; Si 0.00 2.30 -6.46; Si 0.00 -0.03 -2.42; Si 0.00 -2.31 -3.74; Si -2.32 -1.15 -4.37; Si 2.32 -1.15 -4.37; Si 0.00 -2.32 -6.47; W -2.25 1.09 -3.17; W 2.25 1.09 -3.17; W -2.25 -1.13 -7.02; W 2.25 -1.13 -7.02"}}], "run_times": ["rev-vdW-DF2 single points on a crystal at several volumes in VASP, 3 runs (1 to 3 atoms): 327 to 403 s each on 16 vCPUs (AMD EPYC, Intel Xeon).", "RPBE single points on a crystal at several volumes in VASP, 3 runs (1 to 3 atoms): 21 to 76 s each on 16 vCPUs (AMD EPYC, Intel Xeon).", "BEEF-vdW single points on a crystal at several volumes in VASP, 3 runs (1 to 3 atoms): 226 to 552 s each on 16 vCPUs (AMD EPYC, Intel Xeon).", "r²SCAN+rVV10 single points on a crystal at several volumes in VASP, 3 runs (1 to 3 atoms): 80 to 250 s each on 16 vCPUs (AMD EPYC).", "a search with the learned potential PET-MAD, 4 runs (68 atoms): 48 to 108 s each on 16 vCPUs (AMD EPYC, Intel Xeon).", "rev-vdW-DF2 relaxation of a slab in VASP, with the learned potential PET-MAD choosing the steps, 5 runs (68 atoms): 557 to 774 s each on 16 vCPUs (AMD EPYC).", "rev-vdW-DF2 single point on a slab in VASP, with Bader's charges by critic2, 4 runs (68 atoms): 459 to 682 s each on 16 vCPUs (AMD EPYC).", "RPBE, BEEF-vdW and r²SCAN+rVV10 single points on a slab in VASP, 4 runs (68 atoms): 1,587 to 3,436 s each on 16 vCPUs (AMD EPYC, Intel Xeon).", "rev-vdW-DF2 test for spin in VASP, 4 runs (68 atoms): 812 to 2,589 s each on 16 vCPUs (AMD EPYC)."]}